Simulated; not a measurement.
{"formula": "Sr2NdTaO6", "space_group": "P2_1/c", "property": "point defect", "of": {"defect": "Sr on Nd's site"}, "method": {"name": "r²SCAN supercell at one k-point, searched from several starting structures in PBEsol, relaxed in VASP, given its energies by single points in our DFT code, corrected for its size, and set against HSE06's band edges", "program": "VASP 6.6.1 for the supercells' structures, with our DFT code for their energies, our DFT code for the band edges and the permittivity, and pydefect 0.10.1 for the correction", "known_error": "This sort of defect wasn't checked systematically, but donors' levels deeper than 0.1 eV were 0.4 eV from measured ones on average, and anion vacancies' 0.6 eV, and localised holes were up to 0.8 eV too deep; formation energies were 0.5 eV off for Schottky and Frenkel pairs, nearly all in halides, and a like calculation of neutral oxygen vacancies was 0.8 eV off. All those tests but the oxygen vacancies' had VASP's energies for the supercells, and not our DFT code's. The cells weren't relaxed again in our DFT code, which would usually change the energies only slightly. A capture's relaxation and emission peak are more sensitive to that."}, "notes": ["Charges from +3 to −1 were calculated, in a supercell of 80 atoms whose images lie 11.7 Å apart. There, at one mean-value k-point, away from Γ, VASP relaxed 15 defect structures with PBEsol, and then, with r²SCAN, the best at each charge that the defect held. A relaxation stops, often at its first step in the second functional, once it is predicted to gain under 4 meV more in the first or 8 meV in the second, and that gain is counted. One that runs out of steps may have up to 50 meV left. The size correction (after Kumagai and Oba) uses a static permittivity of 27 to 36 by axis.", "The remaining notes are on the crystal's structure and ground state.", "Nd is calculated as trivalent, with its 4f electrons held in the core, so their moment and levels are left out. Its PAW file is pslibrary's, regenerated with an added f projector that was set by agreement with VASP.", "The gap in r²SCAN is usually too narrow, but the 4f levels that are left out, above all Pr's and Tb's, can really lie inside a wide gap, and make the real one narrower still.", "The ground state's values with spin–orbit coupling are our DFT code's without it, plus the changes that VASP finds in r²SCAN, since our DFT code can't add it with our PAW files that hold 4f electrons in the core."], "caution": "Some of these results are doubtful; see the notes after them.", "values": {"host_band_gap_eV": 5.27, "stable_charges": null, "transition_levels": [{"charges": "+1/0", "above_valence_band_eV": null, "below_conduction_band_eV": null}, {"charges": "0/-1", "above_valence_band_eV": null, "below_conduction_band_eV": null}], "formation_energy_with_fermi_level_at_valence_band_top_eV": {"+1": null, "0": 1.07, "-1": 2.15}, "formation_energy_with_fermi_level_in_mid_gap_eV": -0.49, "growth_for_these_energies": {"favours_the_defect": "most", "chemical_potentials_from_elements_at_0_K_eV": {"Sr": -4.85, "Nd": -7.4}, "in_equilibrium_with": ["O₂ gas at 1000 K and 1 bar", "solid Sr₆Ta₂O₁₁ (structure by analogy)"]}, "opposite_growth": {"chemical_potentials_from_elements_at_0_K_eV": {"Sr": -1.2, "Nd": -1.63}, "in_equilibrium_with": ["elemental Ta", "solid Nd₂O₃ from the Materials Project", "solid Nd₃TaO₇"], "adds_to_formation_energy_eV": 2.12}, "unpaired_electrons_outside_4f_shells": {"+1": null, "0": 1, "-1": 0}, "capture_of_a_carrier": {"charge_before": 0, "captures": "electron", "zero_phonon_line_eV": 4.2, "relaxation_energy_eV": 1.38, "mean_phonon_energy_meV": 49, "huang_rhys_factor": 28.2, "classical_barrier_to_nonradiative_capture_eV": 1.43, "emission_peak_if_radiative_eV": 2.82, "emission_width_at_300_K_eV": 0.71}}, "structure": {"cell": {"a": 5.871, "b": 6.015, "c": 10.203, "beta": 124.82}, "sites": [["Sr", "4e", 0.2604, 0.0443, 0.7487], ["Nd", "2a", 0, 0, 0], ["Ta", "2d", 0.5, 0, 0.5], ["O", "4e", 0.1772, 0.0352, 0.2722], ["O", "4e", 0.2735, 0.6863, 0.0469], ["O", "4e", 0.3732, 0.2729, 0.555]], "relaxed_in": "r²SCAN", "starting_structure": "a measured one from the Crystallography Open Database"}, "ground_state": {"method": "r²SCAN", "program": "our DFT code", "energy_above_hull_meV_per_atom": 0, "magnetic_order_without_4f_moments": "none"}, "notes_on_the_results": {"notes": ["Aligned by the mean electrostatic potential, HSE06's valence-band top lies 0.75 eV below r²SCAN's, and its conduction-band bottom 0.28 eV above r²SCAN's, whose gap is 4.25 eV with the supercell's settings. These values leave out spin–orbit coupling, which narrows the ground state's gap by 0.06 eV. The 4f electrons of Nd are held in the core, so any band edge, level or trapping that they would bring is left out. Unless it is said below, a deep level stays put while those edges move, so its depth changes by that edge's shift.", "The formation energies and levels are from single points in our DFT code with r²SCAN, at the same k-point, on the structures that VASP relaxed: the perfect cell's and the defect's at charges of +3, +2, +1, 0 and −1, and also as the trapped hole distorts it. The elements' energies are our DFT code's too, as the chemical potentials are. The structures, the spins, the orbitals that decide which states count and the relaxation that follows a capture are VASP's. So are r²SCAN's own gap and band edges above, and the energy by which the perfect crystal traps a carrier, which therefore compares only roughly with the energies here. Our DFT code holds the 4f electrons of Nd in the core too, with an f projector that was set by agreement with VASP.", "The level (+1/0) isn't settled, since if the localised hole comes out too deep, it comes out too near the valence band. At the level (0/−1) the hole is localised on a pair of O that were 2.77 Å apart. Its energy is taken from the orbital that it empties, in the distorted cell with that orbital filled, since r²SCAN would spread it out, and moves with the valence-band top from r²SCAN to HSE06.", "At a charge of −1, it has 6 O at 2.41 to 2.44 Å, where Nd had 6 O at 2.35 Å. At a charge of +1, it has 6 O at 2.37 to 2.56 Å, where Nd had 6 O at 2.35 Å, and one O atom has moved 1.1 Å off its site, and two O have formed a bond of 1.51 Å. At a charge of 0 the defect has the localised hole. It is shared by two O, which close from 2.77 to 2.39 Å and hold 57% and 32% of its orbital.", "At a charge of 0 the defect can capture an electron from the conduction-band bottom, which frees 4.20 eV. The atoms then move, by 4.2 amu^½ Å in mass-weighted distance, and give 1.38 eV to phonons, so the emission peaks at 2.82 eV. Of that relaxation, 0.36 eV is the correction for the cell's size, mostly for the ions' polarisation beyond it. The motion and its forces are only those within the cell. By the forces that set off that motion, the phonons' mean energy is 49 meV, and so the Huang–Rhys factor is 28. That makes the band 0.61 eV wide at half its height in the cold, and 0.71 eV at 300 K. The two states' parabolas cross 1.4 eV up, which is the classical barrier to capture without light. Any error in HSE06's gap passes into these energies. Stiff modes rule the phonons' mean energy, so the Huang–Rhys factor is a lower bound. In our tests in GaN, this method's emission peaks were 0.15 to 0.9 eV too low.", "By this method a hole also traps itself in the perfect crystal, by 0.74 eV, so no more than the rest of its depth binds it to the defect.", "O₂ is taken as no richer than at 1000 K and 1 bar, and all else is at 0 K. With the Fermi level less than 3.12 eV below the conduction-band bottom its energy is below zero, so it would form until it had pushed the Fermi level back.", "The charge 0 is stable by only 0.26 eV, which is within this method's error, so it may not be stable at all. This Sr has no valence electron left to give once the defect's charge is −1, so at +1 the further holes are on the host's atoms. Only the nearest neighbours are listed, so longer bonds may be left out. In such a compound of Ta, HSE06's gap may be too wide as well as too narrow, and the levels' depths err with it. The edges' error also passes into the formation energies of charged states, and of those with a shallow or localised carrier.", "With two or more holes, this defect may have a lower structure than the search found, since two O atoms can then bond, and not every pair was tried. So the values that this is likeliest to change aren't given, and the others are for the structures that were found."]}, "run_times": {"this_property": ["Our DFT code, r²SCAN single point (20 atoms, 36 k-points): 9 s on 4 vCPUs (Intel Xeon 6975P-C).", "Our DFT code, HSE06 single point with band energies (20 atoms, 24 k-points, bands at 4 k-points): 97 s on 16 vCPUs (AMD EPYC).", "Our DFT code, r²SCAN single point with band energies (20 atoms, 64 k-points, bands at 4 k-points): 29 s on 4 vCPUs (AMD EPYC).", "Our DFT code, r²SCAN DFPT Γ-point phonons, permittivity and Born charges with their ground state (20 atoms, 36 k-points, 144-point k-mesh for the field's response in a reduced basis): 9.6 min on 16 vCPUs (AMD EPYC).", "pydefect, finite-size charge corrections, 23 runs: 2 to 4 s each on 4 vCPUs (AMD EPYC), summing to 54 s.", "Our DFT code, r²SCAN single point, 7 runs (80 atoms, 1 k-point): from 11 s to 51 s (spin-polarised) on 16 vCPUs (Intel Xeon), summing to 3.3 min.", "Our DFT code, r²SCAN single point with band energies (20 atoms, 64 k-points, bands at 14 k-points): 15 s on 16 vCPUs (Intel Xeon).", "Its runs, timed or not, include those on the perfect crystal, and any on an element, but not those behind its hull of competing phases."]}}